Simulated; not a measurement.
{"material": "amorphous SiO₂/largely crystalline HfO₂ with an oxide layer of 75% Al and 25% B", "family": "dipole layers between amorphous silica and largely crystalline hafnia", "design": {"dopant": "Al", "codopant": "B", "share": 25}, "added_cations_1e14_per_cm2": {"Al": 5.44, "B": 1.81}, "method": "Learned potentials made this structure. NEP89 quenched the two films, and PET-MAD relaxed them, and then, with every mass set to 25 u, melted the middle of the stack at 5000 K, held it at 3200 K for 4.5 ps, cooled it to 1400 K in 9 ps and then to 100 K, and relaxed it. r²SCAN at 500 eV (PAW, Γ point, dipole correction) then relaxed it for up to 12 steps, towards 0.12 eV/Å. Atoms tagged 0 stayed where the potentials put them, and those tagged 2 moved as one body. The undoped stacks' and crystalline oxides' values were calculated beforehand in the DFT code, with the same PAW files. A threshold shift is the vacuum step of a blank, which is the same stack with a layer of HfO₂, less this stack's.", "check_against_measurements": "This method missed its check: for six elements, differences between mean shifts were 0.32 V off, where 0.25 was allowed and predicting no change gives 0.44. That supports a large change's direction, and not its size. The other quantities are unchecked. Measured with Al alone, in other stacks: +40 mV for each 10¹⁴/cm² (Suarez-Segovia et al., IEEE Electron Device Letters), and +0.12 V for 0.56 nm of its oxide (Zheng et al., IEEE Transactions on Electron Devices, 2022). No measured shift was compared for B.", "limits": "There is no silicon channel, gate metal or fixed charge, and the layer was put at the interface by hand. The potentials have no explicit long-range electrostatics. PET-MAD's energies favour large dipoles more than r²SCAN's do, so it probably exaggerates differences between layers. The slab's free faces can set its gap. The melt's height is fixed by an assumed volume for each oxide, which the added thickness mostly repeats.", "note": "This is one small glass. Its step scatters from glass to glass by 0.6 to 1.2 V, depending on the layer, so only the mean of many is a prediction. A state's shares are as the DFT code divides it among the atoms, and another division would give other shares.", "zero_of_the_shifts": "The blank only adds HfO₂ to HfO₂, which should shift nothing, yet its vacuum step lies 0.26 ± 0.05 V from that of the stack with no layer, for an unknown cause. So the zero of these shifts is unsure by about that much, and those from the blank were mostly more negative than the measured ones.", "threshold_shift_of_all_cells_V": {"mean": 0.13, "standard_error": 0.077, "cells": 128, "mean_from_the_stack_with_no_layer": 0.394}, "r2SCAN": {"vacuum_step_hafnia_less_silica_eV": -0.648, "slab_gap_eV": 4.316, "highest_filled_state_shares": {"O": 0.94, "Si": 0.0, "Hf": 0.06, "Al": 0.0, "B": 0.0}, "lowest_empty_state_shares": {"O": 0.43, "Si": 0.0, "Hf": 0.56, "Al": 0.01, "B": 0.0}, "threshold_shift_V": -0.443, "largest_force_left_eV_per_angstrom": 0.079, "dopants": {"Al": {"effective_coordination_number": 3.97, "oxygen_bond_angstrom": 1.773, "share_of_its_oxygens_on_Si": 0.15, "share_of_its_oxygens_on_Hf": 0.85}, "B": {"effective_coordination_number": 2.47, "oxygen_bond_angstrom": 1.311, "share_of_its_oxygens_on_Si": 0.0, "share_of_its_oxygens_on_Hf": 0.8}}, "Si_O_Si_bridges": 47, "oxygens_on_one_Si": 2, "O_O_bonds": 0}, "structure_from_the_learned_potentials": {"cell_angstrom": [10.5, 10.5, 29.0], "elements": "O O O Si O O Si Si O O O O O O Si O O Si Si O O O Si O O Si Si Si Si O O O Si Si O O O O O O O O O Si O Si O O O O O O Si Si Si O Si O Si O Si O O Si O Si Si O O O O O O O Hf Hf O O O Hf O O O Hf O Hf Hf O O O O Hf O Hf O O Hf O Hf O Hf O O Hf O Hf O O O O O O Hf O O O O Hf Hf Hf O O O O O Hf O Hf O O O Hf Hf Hf O O Hf O Hf O O O O O O Al O O Al O O O O Al Al O O O B Al O Al O B", "tags": "01010100010011000111100111110000001010000111001100110011100000001111001121211112211112222111111121111222212212222111221122211112121121122122112111111111111111111111", "positions_angstrom": [[1.491, 1.993, 8.926], [2.24, 4.377, 10.247], [9.067, 2.102, 5.42], [4.771, 9.14, 11.647], [9.126, 8.83, 7.577], [5.779, 1.456, 17.437], [10.117, 4.784, 8.301], [3.852, 3.66, 6.589], [1.049, 8.034, 7.644], [5.0, 8.305, 10.311], [8.272, 7.332, 5.577], [5.706, 0.946, 8.147], [7.537, 2.112, 9.861], [0.256, 10.147, 9.058], [5.2, 6.271, 7.203], [8.322, 10.027, 5.382], [3.523, 3.583, 8.149], [0.794, 0.889, 9.891], [2.224, 4.626, 11.845], [0.683, 4.272, 12.272], [8.74, 8.785, 11.806], [2.605, 4.09, 5.676], [10.39, 8.672, 8.58], [1.933, 0.314, 10.889], [9.406, 6.18, 11.87], [8.569, 2.037, 11.116], [7.59, 9.859, 11.518], [9.814, 4.646, 11.481], [1.323, 4.971, 6.051], [8.034, 4.657, 5.774], [4.728, 7.453, 6.197], [4.507, 6.543, 8.651], [7.152, 0.854, 8.898], [3.943, 8.838, 6.493], [2.499, 7.664, 10.156], [4.949, 4.838, 6.499], [10.032, 4.658, 9.88], [9.481, 3.463, 7.597], [6.614, 1.457, 5.701], [8.233, 0.871, 7.679], [0.058, 4.29, 5.311], [7.252, 10.053, 9.932], [3.448, 4.002, 12.651], [3.845, 7.852, 9.272], [1.112, 4.947, 7.679], [1.286, 8.006, 6.032], [10.055, 1.568, 10.675], [3.627, 2.257, 10.403], [4.82, 10.1, 6.066], [6.773, 6.34, 7.464], [8.705, 3.497, 11.813], [10.04, 7.706, 9.818], [9.26, 3.594, 5.98], [5.319, 1.043, 6.556], [2.68, 3.065, 9.385], [2.451, 6.188, 12.331], [3.28, 1.063, 11.43], [9.29, 6.03, 7.662], [9.034, 8.709, 5.953], [0.013, 8.662, 5.303], [8.076, 6.075, 6.58], [2.578, 8.879, 5.643], [1.52, 6.485, 5.554], [8.101, 0.973, 6.056], [6.293, 9.112, 12.407], [2.277, 7.698, 11.769], [9.848, 7.68, 11.418], [0.755, 8.127, 12.105], [3.565, 8.89, 8.072], [4.25, 2.17, 6.16], [4.634, 0.177, 11.279], [7.984, 0.828, 12.079], [6.974, 5.579, 22.99], [5.269, 3.469, 19.529], [4.262, 5.816, 23.09], [4.519, 10.066, 19.157], [0.742, 10.474, 19.707], [3.456, 9.753, 20.881], [7.27, 1.099, 14.764], [4.378, 1.914, 23.13], [8.286, 0.465, 23.132], [0.77, 4.603, 16.153], [8.936, 8.201, 18.815], [5.819, 7.129, 16.995], [2.631, 6.693, 15.314], [7.043, 7.507, 22.304], [1.479, 3.772, 21.521], [5.34, 7.529, 23.523], [0.059, 3.697, 23.109], [5.605, 8.5, 15.231], [8.678, 4.992, 14.928], [9.296, 8.275, 16.803], [6.071, 6.305, 18.901], [1.512, 0.355, 17.877], [8.393, 1.399, 20.687], [7.803, 6.814, 17.049], [9.636, 9.287, 22.925], [8.566, 1.143, 18.202], [3.986, 5.702, 19.444], [7.28, 3.441, 17.03], [9.277, 10.183, 19.346], [8.102, 8.265, 23.697], [8.389, 6.39, 21.159], [9.252, 5.316, 22.684], [5.769, 2.163, 21.697], [6.1, 10.385, 16.073], [2.792, 2.323, 22.048], [4.972, 5.604, 21.275], [5.584, 9.118, 17.726], [2.407, 5.229, 22.527], [3.056, 0.206, 23.289], [8.561, 9.22, 21.215], [6.464, 4.085, 21.542], [7.917, 9.524, 16.208], [3.844, 6.869, 17.77], [2.677, 4.081, 19.805], [10.335, 6.976, 23.17], [4.251, 9.143, 22.759], [7.113, 2.285, 18.873], [5.362, 3.193, 16.201], [4.709, 3.864, 23.604], [5.57, 0.224, 23.25], [8.097, 3.504, 22.588], [3.003, 3.579, 15.013], [9.42, 4.968, 18.118], [8.136, 6.073, 19.098], [3.237, 1.162, 19.026], [9.463, 2.008, 22.466], [9.47, 2.16, 15.323], [0.284, 0.559, 23.077], [2.67, 6.876, 20.199], [4.111, 5.398, 14.211], [6.906, 0.324, 21.624], [9.226, 3.943, 16.469], [7.637, 4.119, 19.912], [2.955, 7.557, 22.985], [1.765, 0.427, 21.556], [5.258, 5.486, 15.924], [1.371, 7.034, 21.778], [5.876, 8.978, 21.356], [0.474, 2.077, 21.039], [0.196, 5.367, 21.131], [0.913, 9.003, 21.893], [6.131, 0.556, 19.711], [3.426, 8.657, 12.424], [0.941, 6.284, 15.717], [2.915, 9.457, 17.475], [5.151, 6.632, 13.151], [3.938, 2.504, 13.928], [10.343, 9.932, 17.398], [4.7, 1.412, 15.23], [7.816, 7.078, 14.076], [3.068, 1.391, 12.951], [6.282, 7.734, 13.792], [3.714, 2.855, 19.043], [1.291, 2.107, 17.102], [0.894, 7.455, 17.044], [3.664, 3.594, 17.43], [8.402, 1.564, 15.027], [2.115, 3.476, 16.468], [5.356, 3.64, 14.216], [2.614, 7.772, 16.935], [9.93, 6.984, 15.062], [8.75, 6.32, 14.644]]}, "structure_after_r2SCAN": {"cell_angstrom": [10.5, 10.5, 29.0], "elements": "O O O Si O O Si Si O O O O O O Si O O Si Si O O O Si O O Si Si Si Si O O O Si Si O O O O O O O O O Si O Si O O O O O O Si Si Si O Si O Si O Si O O Si O Si Si O O O O O O O Hf Hf O O O Hf O O O Hf O Hf Hf O O O O Hf O Hf O O Hf O Hf O Hf O O Hf O Hf O O O O O O Hf O O O O Hf Hf Hf O O O O O Hf O Hf O O O Hf Hf Hf O O Hf O Hf O O O O O O Al O O Al O O O O Al Al O O O B Al O Al O B", "tags": "01010100010011000111100111110000001010000111001100110011100000001111001121211112211112222111111121111222212212222111221122211112121121122122112111111111111111111111", "positions_angstrom": [[1.491, 1.993, 8.926], [2.265, 4.422, 10.264], [9.067, 2.102, 5.42], [4.738, 9.182, 11.655], [9.126, 8.83, 7.577], [5.746, 1.751, 17.627], [10.117, 4.784, 8.301], [3.852, 3.66, 6.589], [1.049, 8.034, 7.644], [4.985, 8.308, 10.34], [8.272, 7.332, 5.577], [5.706, 0.946, 8.147], [7.514, 2.13, 9.85], [0.316, 10.12, 9.114], [5.2, 6.271, 7.203], [8.322, 10.027, 5.382], [3.523, 3.583, 8.149], [0.793, 0.912, 9.926], [2.252, 4.696, 11.873], [0.706, 4.288, 12.262], [8.692, 8.806, 11.775], [2.605, 4.09, 5.676], [10.39, 8.672, 8.58], [1.897, 0.459, 11.02], [9.424, 6.206, 11.882], [8.544, 2.066, 11.113], [7.556, 9.899, 11.531], [9.83, 4.671, 11.489], [1.323, 4.971, 6.051], [8.034, 4.657, 5.774], [4.728, 7.453, 6.197], [4.507, 6.543, 8.651], [7.152, 0.854, 8.898], [3.943, 8.838, 6.493], [2.485, 7.693, 10.144], [4.949, 4.838, 6.499], [10.037, 4.672, 9.88], [9.481, 3.463, 7.597], [6.614, 1.457, 5.701], [8.233, 0.871, 7.679], [0.058, 4.29, 5.311], [7.237, 10.069, 9.934], [3.493, 4.143, 12.698], [3.847, 7.855, 9.281], [1.112, 4.947, 7.679], [1.286, 8.006, 6.032], [10.01, 1.58, 10.639], [3.63, 2.316, 10.426], [4.82, 10.1, 6.066], [6.773, 6.34, 7.464], [8.712, 3.524, 11.81], [10.006, 7.701, 9.802], [9.26, 3.594, 5.98], [5.319, 1.043, 6.556], [2.672, 3.093, 9.4], [2.386, 6.276, 12.341], [3.302, 1.158, 11.498], [9.29, 6.03, 7.662], [9.034, 8.709, 5.953], [0.013, 8.662, 5.303], [8.076, 6.075, 6.58], [2.578, 8.879, 5.643], [1.52, 6.485, 5.554], [8.101, 0.973, 6.056], [6.247, 9.217, 12.432], [2.23, 7.77, 11.753], [9.814, 7.713, 11.404], [0.712, 8.222, 12.063], [3.565, 8.89, 8.072], [4.25, 2.17, 6.16], [4.589, 0.202, 11.23], [7.954, 0.87, 12.088], [6.987, 6.012, 23.208], [5.214, 3.842, 19.613], [4.275, 6.249, 23.308], [4.512, 10.482, 19.35], [0.704, 10.903, 19.932], [3.472, 10.192, 21.089], [7.25, 1.438, 14.954], [4.392, 2.346, 23.347], [8.299, 0.897, 23.35], [0.7, 4.909, 16.311], [8.876, 8.541, 19.015], [5.77, 7.457, 17.178], [2.584, 6.976, 15.49], [7.057, 7.939, 22.522], [1.493, 4.205, 21.739], [5.354, 7.962, 23.741], [0.073, 4.129, 23.327], [5.594, 8.794, 15.388], [8.598, 5.354, 15.065], [9.262, 8.613, 16.999], [6.048, 6.703, 19.1], [1.49, 0.675, 18.088], [8.382, 1.843, 20.896], [7.753, 7.16, 17.214], [9.65, 9.72, 23.143], [8.473, 1.453, 18.409], [3.98, 6.107, 19.675], [7.235, 3.776, 17.227], [9.259, 10.54, 19.546], [8.116, 8.697, 23.914], [8.402, 6.822, 21.377], [9.266, 5.749, 22.902], [5.782, 2.596, 21.914], [6.062, 10.692, 16.254], [2.806, 2.756, 22.266], [4.986, 6.036, 21.493], [5.541, 9.461, 17.912], [2.421, 5.662, 22.745], [3.07, 0.638, 23.507], [8.574, 9.653, 21.433], [6.477, 4.518, 21.76], [7.895, 9.857, 16.376], [3.804, 7.176, 17.941], [2.661, 4.494, 19.969], [10.349, 7.409, 23.388], [4.265, 9.576, 22.977], [7.074, 2.66, 19.089], [5.336, 3.46, 16.393], [4.723, 4.296, 23.822], [5.583, 0.657, 23.468], [8.11, 3.936, 22.806], [2.842, 3.842, 15.023], [9.37, 5.361, 18.285], [8.115, 6.468, 19.306], [3.194, 1.547, 19.219], [9.477, 2.441, 22.684], [9.421, 2.524, 15.583], [0.298, 0.991, 23.295], [2.687, 7.312, 20.413], [4.058, 5.634, 14.401], [6.919, 0.756, 21.842], [9.139, 4.347, 16.636], [7.595, 4.519, 20.112], [2.968, 7.989, 23.203], [1.779, 0.86, 21.774], [5.199, 5.803, 16.088], [1.385, 7.467, 21.996], [5.89, 9.41, 21.574], [0.481, 2.516, 21.263], [0.206, 5.801, 21.344], [0.927, 9.436, 22.11], [6.094, 0.965, 19.941], [3.36, 8.748, 12.402], [0.894, 6.598, 15.902], [2.866, 9.77, 17.66], [5.076, 6.888, 13.329], [3.913, 2.755, 14.038], [10.308, 10.239, 17.65], [4.667, 1.702, 15.394], [7.82, 7.443, 14.152], [3.235, 1.522, 13.024], [6.227, 7.981, 13.956], [3.641, 3.253, 19.163], [1.262, 2.36, 17.204], [0.855, 7.765, 17.229], [3.573, 3.84, 17.488], [8.373, 1.899, 15.276], [2.029, 3.733, 16.526], [5.291, 3.923, 14.417], [2.572, 8.087, 17.123], [9.89, 7.319, 15.243], [8.717, 6.68, 14.779]]}, "run_times": ["melt and quench of 2 cells with the learned potential PET-MAD, 64 runs (164 atoms): 2,180 to 7,327 s each on 4 vCPUs (AMD EPYC, Intel Xeon).", "r²SCAN relaxation, 128 runs (164 atoms): 112 to 1,046 s each on 16 vCPUs (AMD EPYC, Intel Xeon).", "HSE06 single point, 4 runs (164 atoms): 366 to 703 s each on 16 vCPUs (AMD EPYC)."]}